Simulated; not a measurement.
{"formula": "Cs2BaCu2F7", "space_group": "I4/mmm", "property": "refractive index and optical absorption", "method": {"name": "r²SCAN by independent particles, moved to HSE06's gap, without excitons, local fields, phonons or spin–orbit coupling", "program": "dft", "known_error": "We have no test on magnets, and in our tests on 54 other crystals with direct gaps over 1.2 eV, it missed the refractive index measured below the gap by 3% on average."}, "notes": ["In a magnet one shift for all transitions is crude, and those within an ion's own shell, which colour many such crystals, are missing. Its magnetic order, with its orbitals, has less symmetry than the given structure, and so adds to any difference between polarisations. Domains, or warmth, would average that part out.", "The onsets share the error of HSE06's gap. In our tests on 44 magnetic insulators of 3d metals, HSE06 missed the measured gap, mostly an edge of absorption, by 0.7 eV on average, and was usually too wide.", "The remaining notes are on the crystal's structure and ground state.", "r²SCAN can choose the wrong magnetic order, or give one to a crystal that really has none."], "caution": "Some of these results are doubtful; see the notes after them.", "values": {"refractive_index_at_long_wavelengths": 2.49, "electronic_permittivity": 6.19, "refractive_index_at_589_nm": 1.36, "refractive_index_at_589_nm_by_polarisation": {"across c": 1.47, "along c": 1.11}, "birefringence_at_long_wavelengths": 1.635, "birefringence_at_589_nm": 0.451, "abbe_number": null, "onset_of_direct_absorption_at_1_per_μm_eV": 0.66, "onset_above_band_gap_eV": 0.11, "onset_of_direct_absorption_at_10_per_μm_eV": 0.69, "direct_absorption_at_589_nm_per_μm": 0.28, "efficiency_of_an_ideal_solar_cell_0.5_μm_thick_by_direct_absorption_percent": 13.0}, "structure": {"cell": {"a": 4.305, "c": 22.132}, "sites": [["Cs", "4e", 0, 0, 0.1814], ["Ba", "2a", 0, 0, 0], ["Cu", "4e", 0, 0, 0.4089], ["F", "2b", 0, 0, 0.5], ["F", "4e", 0, 0, 0.3193], ["F", "8g", 0, 0.5, 0.0797]], "relaxed_in": "r²SCAN", "starting_structure": "a calculated one from the Alexandria database"}, "ground_state": {"method": "r²SCAN", "program": "dft", "energy_above_hull_meV_per_atom": 57, "magnetic_order": "antiferromagnetic", "kind_of_order_is_decided_in_this_method": false}, "notes_on_the_results": {"notes": ["Every transition is moved up by 0.30 eV, which makes the least direct gap 0.66 eV, as in HSE06. The band gap in HSE06 is 0.56 eV, and without phonons nothing is absorbed between the two.", "The transition across r²SCAN's least direct gap is weak: its Kane energy 2|p|²/m is 0.05 eV, as a mean over polarisations (0.00 across c and 0.16 along c). No transition at that point up to 3.0 eV higher has a mean Kane energy of 1 eV. But absorption is strong just above that gap, so the transition across the least direct gap doesn't describe the edge.", "Some polarisation reaches 1 per μm at 0.66 eV, and at 0.97 eV all of them do, a spread of 0.31 eV. By axis, it is first reached at 0.94 eV across c and 0.66 eV along c.", "Up to 8 eV, the mean ε₂, smoothed by 0.1 eV, has peaks of 12 at 0.8 eV, 0.89 at 1.6 eV and 0.60 at 6.1 eV.", "Light of 589 nm lies above the direct gap, so the index there is the real part of a complex one, which we haven't tested and which can change fast with the wavelength. The mean index rises by 0.2163 from 656 to 486 nm, for an Abbe number of 1.7, which doesn't count, since the crystal absorbs at or near those wavelengths.", "Sunlight (AM1.5G) offers 64.6 mA/cm² above the band gap of 0.56 eV, of which a film 500 nm thick on a mirror, with no reflection at its front, absorbs 49.5 by direct transitions. With only the radiative loss of a perfect absorber with that gap, a film's efficiency would be 13.0%.", "The order of its spins splits polarisations that the given structure makes alike, so the spread of the onsets is unsure, and the birefringence may owe something to that order.", "Where absorption is strong near so narrow a direct gap, a small error in that gap changes the index greatly, even at long wavelengths. So the index, the permittivity and any birefringence may be far off.", "The remaining notes are on the crystal's structure and ground state.", "The magnetic order is undecided, since the lowest states are too close to rank with confidence.", "The gap depends on the order: in r²SCAN and on the same k-points, another state, with a net moment of 1.0 μB per formula unit, has no gap.", "In its magnetic order, a distortion strains the crystal by up to 0.6%, which is averaged out in the structure that is given.", "Without a U, the gap in r²SCAN of a compound with moments on an open d shell can be several times too narrow."]}, "run_times": {"this_property": ["HSE06 single point with band energies, 3 runs (24 atoms, 25 k-points, bands at 5 k-points, spin-polarised): 2.0 to 3.3 min each on 16 vCPUs (Intel Xeon), summing to 7.7 min.", "PBEsol+U single point, 2 runs (24 atoms, 10 k-points, spin-polarised): 16 to 17 s each on 4 vCPUs (Intel Xeon).", "PBEsol+U search for the lowest filling of the orbitals (24 atoms, 10 k-points, spin-polarised, light settings): 31 s on 4 vCPUs (Intel Xeon).", "r²SCAN single point with independent-particle optics (24 atoms, 288 k-points, 208 bands, k·p interpolation between the k-points, spin-polarised): 5.1 min on 16 vCPUs (Intel Xeon).", "r²SCAN single point with independent-particle optics (24 atoms, 288 k-points, 1 k-point for the optics, 39 empty bands, spin-polarised): 38 s on 16 vCPUs (AMD EPYC).", "Together these used 3.7 vCPU-hours."]}}